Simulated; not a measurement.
{"formula": "Sr3RhAmO6", "space_group": "R-3c", "property": "band gap", "method": {"name": "HSE06, without phonons or spin–orbit coupling", "program": "our DFT code", "known_error": "We have no test on such magnets, and in our tests on four magnetic dioxides of actinides HSE06 missed the measured gap by 0.3 eV on average."}, "notes": ["With americium this gap may depend on the code: in our one test, of its diiodide, VASP's was 0.4 eV narrower than our DFT code's.", "HSE06's band edges were sought on its k-mesh, at points where the ground state's bands lie at or near their edges, and where its own levels pointed to a narrower gap. So a place that symmetry doesn't fix is usually taken from those bands, and is only rough.", "HSE06 with spin–orbit coupling isn't set up here for magnets.", "Spin–orbit coupling, which is left out, splits a partly filled f shell, and may change this gap markedly.", "Coordinates of k are in the reciprocal axes of the conventional cell.", "The remaining notes are on the crystal's structure and ground state.", "Nearly all the compounds of Am from which the hull is built are copies of like elements' compounds, so a missing competing phase is likelier than usual.", "A partly filled 5f shell has several states in r²SCAN, and a calculation can end in one that is up to 0.1 eV per atom above the lowest, with another gap and another ranking of the magnetic orders. In our tests against measurement, r²SCAN bound trivalent americium too weakly, by about 0.8 eV for each Am atom, and tetravalent by 0.4. So it can make americium divalent where it really isn't.", "The ground state's moments on americium are the spins alone, without the orbital moments that spin–orbit coupling brings. In trivalent americium, the usual kind, the orbital moment cancels the spin, so americium may really have no moment.", "r²SCAN puts the filled 5f levels of americium too high and the empty ones too low, so the real gap may be much wider than r²SCAN's, as it was by 1.5 to 2 eV in our tests of three dioxides.", "The ground state's two gaps alone don't show whether spin–orbit coupling has inverted the bands.", "r²SCAN can choose the wrong magnetic order, or give one to a crystal that really has none."], "structure": {"cell": {"a": 9.825, "c": 11.49}, "sites": [["Sr", "18e", 0.37, 0, 0.25], ["Rh", "6b", 0, 0, 0], ["Am", "6a", 0, 0, 0.25], ["O", "36f", 0.0239, 0.1824, 0.3924]], "relaxed_in": "r²SCAN", "starting_structure": "a guess, made by putting other elements into another crystal's structure, with its cell estimated from like compounds, by learned potentials and a fit to DFT's volumes"}, "values": {"band_gap_eV": 3.2, "gap_type": "indirect, but nearly direct", "valence_top_at": "zone-boundary point k = (0.5, 0.5, 0)", "conduction_bottom_at": "near k = (0, 0, 0.67)", "least_direct_gap_eV": 3.21, "least_direct_gap_at": "zone-boundary point k = (0.5, 0.5, 0)", "band_gap_with_spin_orbit_eV": null}, "ground_state": {"method": "r²SCAN", "program": "our DFT code", "energy_above_hull_meV_per_atom": 30, "band_gap_eV": 0.68, "band_gap_with_spin_orbit_eV": 0.37, "magnetic_order": "antiferromagnetic"}, "run_times": {"this_property": ["Our DFT code, HSE06 single point with band energies, 2 runs (22 atoms, 3×3×3 k-mesh, bands at 6 k-points, spin-polarised): 7.3 to 7.8 min each on 16 vCPUs (Intel Xeon).", "Our DFT code, PBEsol+U single point, 2 runs (22 atoms, 3×3×3 k-mesh, spin-polarised): 47 to 54 s each on 4 vCPUs (Intel Xeon).", "Our DFT code, PBEsol+U search for the lowest filling of the orbitals (22 atoms, 3×3×3 k-mesh, spin-polarised, light settings): 4.2 min on 4 vCPUs (Intel Xeon).", "Together these used 4.4 vCPU-hours."]}}